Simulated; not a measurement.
{"formula": "MgAuIn", "space_group": "F-43m", "property": "optical response and colour of a metal", "method": {"name": "r²SCAN", "program": "dft", "known_error": "In our tests on 21 metals, its reflectance near 633 nm missed the measured one by 4 percentage points in the median, but by 19 to 28 in copper, TiN and AuAl₂, and in an earlier test by 38 in VN."}, "notes": ["The spectrum is that of independent particles, without local fields or spin–orbit coupling. The free electrons' damping isn't calculated, but taken as 0.1 eV. The transitions between bands are smeared by 0.1 eV, and their lifetimes, which would smooth peaks and dips, are left out.", "A reflectance is a flat surface's at normal incidence, and the colour is that of its mirror reflection in daylight. They and ε are means over polarisations. The film is free-standing and has that mean ε, and the sunlight is AM1.5G. The sphere is far smaller than the wavelength, and a value for a range is a mean over photon energy. The dip is the lowest clear local minimum from 390 to 750 nm, and its place is only rough.", "r²SCAN puts the filled d bands of Au too high, so any transitions from them begin too low, in a true metal by some tenths of an eV.", "The lowest plasmon is taken as the first energy at which ε₁ rises through zero with an ε₂ under 2, or under 5 if that zero is sharp. The strongest peak of energy loss can lie far higher."], "values": {"unscreened_plasma_energy_of_free_electrons_eV": 7.63, "lowest_plasmon_eV": 2.78, "interband_onset_eV": null, "width_of_clear_window_above_plasmon_eV": 0.0, "reflectance_percent": {"450 nm": 29, "550 nm": 83, "633 nm": 87, "650 nm": 87}, "permittivity_at_633_nm": {"ε1": -17, "ε2": 5.4}, "dip_in_reflectance": {"wavelength_nm": 440, "reflectance_percent": 21}, "interband_ε2": {"0.5 eV": 15, "0.75 eV": 25, "1 eV": 39, "1.25 eV": 27, "1.5 eV": 12, "2 eV": 4.3, "3 eV": 7.5, "5 eV": 3.7}, "plasmonic_quality_−ε1/ε2_at_633_nm": 3.1, "colour_CIELAB": {"L*": 92, "a*": -11, "b*": 40, "C*": 42}, "sunlight_absorbed_by_an_opaque_piece_percent": 21, "daylight_through_a_10_nm_film_percent": 53, "absorption_of_a_small_sphere_in_water_um2_per_um3": {"400 to 700 nm": 31, "700 to 1350 nm": 1.9}, "mean_interband_ε2_from_800_to_2500_nm": 26}, "structure": {"cell": {"a": 6.452}, "sites": [["Mg", "4a", 0, 0, 0], ["Au", "4c", 0.25, 0.25, 0.25], ["In", "4b", 0.5, 0.5, 0.5]], "relaxed_in": "r²SCAN", "starting_structure": "a calculated one, made by putting other elements into a structure from the Materials Project or the Crystallography Open Database and relaxing it with the learned potential PET-OMat"}, "ground_state": {"method": "r²SCAN", "program": "dft", "energy_above_hull_meV_per_atom": 0, "magnetic_order": "none"}, "notes_on_the_results": {"notes": ["With the transitions between bands, the lowest plasmon lies at 2.78 eV, where the mean ε₁ rises through zero and ε₂, with the free electrons' part, is 3.4. With such a loss a zero counts only if its width is under a fifth of its energy, and this one's width is 0.33 eV.", "Up to 8 eV, the mean ε₂ of the transitions between bands has local peaks of 41 at 1.0 eV and 16 at 3.3 eV. It is already over 1 at 0.3 eV, the lowest energy that is looked at, so no onset is given. It is over 1 at the plasmon, so no clear window, in which it would stay under 1, opens there.", "Between 0.5 and 5 eV, a small sphere of it in water absorbs with its most prominent peak at 2.59 eV, where its cross-section for each volume is 104 μm² per μm³ and ε is −3.6 + 2.7i. By 5 eV that cross-section has risen further, to 139. The sphere's plasmon needs ε₁ near −3.5 and a small ε₂."]}, "run_times": {"this_property": ["r²SCAN single point with independent-particle optics (3 atoms, 1,024 k-points, 20 empty bands, k·p interpolation between the k-points): 34 s on 4 vCPUs (AMD EPYC)."]}}